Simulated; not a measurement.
{"formula": "RbKCuF6", "space_group": "P312", "property": "refractive index and optical absorption", "method": {"name": "r²SCAN by independent particles, moved to HSE06's gap, without excitons, local fields, phonons or spin–orbit coupling", "program": "dft", "known_error": "We have no test on magnets, and in our tests on 54 other crystals with direct gaps over 1.2 eV, it missed the refractive index measured below the gap by 3% on average."}, "notes": ["HSE06 can hold up moments and open a false gap in a compound of more than divalent copper that is really a metal.", "The onsets share the error of HSE06's gap. In our tests on 44 magnetic insulators of 3d metals, HSE06 missed the measured gap, mostly an edge of absorption, by 0.7 eV on average, and was usually too wide.", "The remaining notes are on the crystal's structure and ground state.", "r²SCAN can choose the wrong magnetic order, or give one to a crystal that really has none."], "caution": "Some of these results are doubtful; see the notes after them.", "structure": {"cell": {"a": 6.108, "c": 5.333}, "sites": [["Rb", "1a", 0, 0, 0], ["K", "1d", "1/3", "2/3", 0.5], ["Cu", "1f", "2/3", "1/3", 0.5], ["F", "6l", 0.4206, 0.0902, 0.6965]], "relaxed_in": "r²SCAN", "starting_structure": "a calculated one from the Alexandria database"}, "values": {"refractive_index_at_long_wavelengths": 1.57, "electronic_permittivity": 2.47, "refractive_index_at_589_nm": 1.82, "refractive_index_at_589_nm_by_polarisation": {"across c": 1.75, "along c": 1.94}, "birefringence_at_long_wavelengths": 0.017, "birefringence_at_589_nm": 0.215, "abbe_number": null, "onset_of_direct_absorption_at_1_per_μm_eV": 2.07, "onset_above_band_gap_eV": 0.01, "onset_of_direct_absorption_at_10_per_μm_eV": 3.62, "direct_absorption_at_589_nm_per_μm": 5.2, "efficiency_of_an_ideal_solar_cell_0.5_μm_thick_by_direct_absorption_percent": 7.2}, "ground_state": {"method": "r²SCAN", "program": "dft", "energy_above_hull_meV_per_atom": 83, "magnetic_order": "ferromagnetic", "kind_of_order_is_decided_in_this_method": false}, "notes_on_the_results": {"notes": ["Every transition is moved up by 1.66 eV, which makes the least direct gap 2.07 eV, as in HSE06. That is also its band gap, to within 0.02 eV.", "The transition across r²SCAN's least direct gap, at M, is forbidden or nearly so: its Kane energy 2|p|²/m is under 0.01 eV. No transition at that point up to 3.0 eV higher has a mean Kane energy of 1 eV.", "The polarisations' onsets lie close together: their spread, from where one reaches 1 per μm to where all do, is 0.01 eV.", "Up to 9 eV, the mean ε₂, smoothed by 0.1 eV, has peaks of 2.7 at 4.3 eV, 2.3 at 4.9 eV, 5.4 at 5.6 eV and 5.3 at 6.3 eV.", "Light of 589 nm lies above the direct gap, so the index there is the real part of a complex one, which we haven't tested and which can change fast with the wavelength. The mean index doesn't rise from 656 nm to 486, where it is 1.66 and 1.65, so it has no Abbe number.", "Sunlight (AM1.5G) offers 13.3 mA/cm² above the band gap of 2.06 eV, of which a film 500 nm thick on a mirror, with no reflection at its front, absorbs 4.5. With only the radiative loss of a perfect absorber with that gap, a film's efficiency would be 7.2%. That is as uncertain as the absorption near the edge.", "The shift exceeds the gap that it corrects, so the strength of the absorption near the edge is uncertain. Where that absorption is strong, the index is uncertain too, even at long wavelengths. In a magnet one shift for all transitions is crude, and those within an ion's own shell, which colour many such crystals, are missing. Its magnetic order, with its orbitals, has less symmetry than the given structure, and so adds to any difference between polarisations. Domains, or warmth, would average that part out.", "The order of its spins splits polarisations that the given structure makes alike, so the spread of the onsets is unsure, and the birefringence may owe something to that order.", "The remaining notes are on the crystal's structure and ground state.", "The magnetic order is undecided, since the lowest states are too close to rank with confidence.", "A distortion to a lower symmetry strains the crystal by up to 1.1% and shifts atoms by up to 0.07 Å, which is averaged out in the structure that is given.", "Without a U, the gap in r²SCAN of a compound with moments on an open d shell can be several times too narrow."]}, "run_times": {"this_property": ["HSE06 single point with band energies (9 atoms, 45 k-points, bands at 7 k-points, spin-polarised): 75 s on 16 vCPUs (Intel Xeon).", "r²SCAN single point with independent-particle optics (9 atoms, 216 k-points, 75 bands, k·p interpolation between the k-points, spin-polarised): 69 s on 16 vCPUs (Intel Xeon).", "r²SCAN single point with independent-particle optics (9 atoms, 216 k-points, 1 k-point for the optics, 12 empty bands, spin-polarised): 46 s on 16 vCPUs (Intel Xeon).", "Together these used 51 vCPU-minutes."]}}